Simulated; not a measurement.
{"formula": "In7AlAs8", "space_group": "F-43m", "property": "large polarons", "method": {"name": "r²SCAN+rVV10, by Fröhlich's model and Feynman's solution of it, from the band masses, the Born charges and the vibrations at Γ, with the response to a field in r²SCAN", "program": "dft", "known_error": "In our tests on six simple semiconductors and halides, the electrons' coupling lay within 20% of the value that follows from measurements in five (listed by Devreese, arXiv:cond-mat/0004497) and was half of it in CuCl (whose measured phonon we took from memory), and holes, edges of d or f bands and compounds of Pb, Bi or Po weren't tested."}, "notes": ["Spin–orbit coupling is left out. Where an edge is made of the levels of In or As, other than s levels, it can change that carrier's mass severalfold, and the other values change with the mass.", "Masses are in electron masses, at the polar phonons' energy from each band edge, and α is the Fröhlich coupling. The model leaves out short-range forces, which can trap a carrier whatever its α."], "caution": "Some of these results are doubtful; see the notes after them.", "structure": {"cell": {"a": 12.055}, "sites": [["In", "4a", 0, 0, 0], ["In", "24g", 0.0007, 0.25, 0.25], ["Al", "4b", 0.5, 0.5, 0.5], ["As", "16e", 0.3804, 0.3804, 0.3804], ["As", "16e", 0.875, 0.875, 0.875]], "relaxed_in": "r²SCAN+rVV10", "starting_structure": "an ordered model of a disordered alloy, made by putting other elements into a structure from the Materials Project or the Crystallography Open Database and relaxing it with the learned potential PET-OMat"}, "values": {"electron_frohlich_coupling": 0.058, "electron_polaron_binding_meV": 1.7, "electron_polaron_mass_m_e": 0.032, "hole_frohlich_coupling": 0.23, "hole_polaron_binding_meV": 6.8, "hole_polaron_mass_m_e": 0.47, "mean_longitudinal_polar_phonon_meV": 30}, "ground_state": {"method": "r²SCAN+rVV10", "program": "dft", "energy_above_hull_meV_per_atom": 8, "magnetic_order": "none"}, "notes_on_the_results": {"notes": ["ε∞ is 11.97 and ε₀ is 14.7, and 1/ε∞ − 1/ε₀, as a mean over directions, is 0.0155. The longitudinal polar modes that screen most lie between 26 and 41 meV.", "Electrons: the conductivity mass is 0.032, and α uses ⟨√m⟩² = 0.030. Summed over the polar modes, α is 0.06, and with a mean phonon of 30 meV the length √(ħ/2mω) is 65.7 Å. The polaron is bound by 1.7 meV, and its mass is 0.032.", "Holes: the conductivity mass is 0.46, and α uses ⟨√m⟩² = 0.47, over 3 bands. Summed over the polar modes, α is 0.23, and with a mean phonon of 30 meV the length √(ħ/2mω) is 16.6 Å. The polaron is bound by 6.8 meV, and its mass is 0.47. By direction and band, the masses run from about 0.027 to 3.2 or more, so one mass stands for them only roughly.", "Each band within 0.12 eV of an edge is calculated out to 0.4 Å⁻¹ from it, and interpolated smoothly between the calculated directions. The conductivity mass is from the carriers' mean squared speed in those bands, by Boltzmann's weights. Their kT is set to two fifths of the phonons' energy, so that a parabolic band's current would be carried at that energy.", "For the coupling and the range of masses, a band is taken as a parabola in each direction, which understates α and the polaron's mass where it flattens further out. Where it doesn't reach the phonons' energy, the parabola is fitted where it comes nearest to that, and is rough. In the coupling, a split-off band counts by its Boltzmann factor at 300 K, or is left out if it's over 0.04 eV away and flat in some direction. A polaron's mass is the conductivity mass times the factor that Feynman's whole solution gives for the ellipsoid that best fits its band.", "With so narrow a calculated gap, ε∞ and a light band's mass can be far off, and the polarons' values with them.", "The remaining notes are on the crystal's structure and ground state.", "In r²SCAN+rVV10, a gap as narrow as this crystal's is often half the real one, or less."]}, "run_times": {"this_property": ["r²SCAN+rVV10 finite-difference Γ-point phonons with their ground state (16 atoms, 5×5×5 k-mesh): 2.4 min on 16 vCPUs (AMD EPYC).", "r²SCAN DFPT permittivity and Born charges with their ground state (16 atoms, 5×5×5 k-mesh, 5×5×5 k-mesh for the density and further k-points of its own for the field's response): 87 s on 16 vCPUs (AMD EPYC).", "r²SCAN+rVV10 single point with band energies (16 atoms, 4×4×4 k-mesh, bands at 49 k-points): 15 s on 16 vCPUs (AMD EPYC).", "r²SCAN+rVV10 single point with band energies (16 atoms, 4×4×4 k-mesh, bands at 169 k-points): 2.3 min on 4 vCPUs (Intel Xeon).", "Together these used 74 vCPU-minutes."]}}